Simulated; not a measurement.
{"formula": "TaNbCo2Sn2", "space_group": "Pm", "property": "Bader charges", "method": {"name": "r²SCAN, with Bader's analysis of the density", "program": "our DFT code", "known_error": "In our tests on over 100 crystals, our DFT code's and VASP's mean charges of an element differed by 0.01 e in the median, and by about 0.3 e at most, in perchlorates, where our DFT code's match a calculation with all the electrons."}, "notes": ["Sites are numbered by element in the order of the structure's list, and are given only where an element's atoms differ by 0.05 e or more.", "A Bader charge is not an oxidation state: in a salt it's usually smaller, and in an alloy it also counts how the atoms share the space.", "Our own script averages the atoms' charges, and gives any maximum of the density on a bond between two like atoms of a non-metal or metalloid to those atoms.", "The values leave out spin–orbit coupling.", "The remaining notes are on the crystal's structure and ground state.", "In an intermetallic compound, boride, carbide or silicide of a transition metal, the gap in r²SCAN can be too wide as well as too narrow."], "structure": {"cell": {"a": 8.379, "b": 4.19, "c": 12.569, "beta": 109.47}, "sites": [["Ta", "1a", 0, 0, 0], ["Ta", "1a", 0.2498, 0, 0.4998], ["Ta", "1a", 0.4998, 0, -0.0001], ["Ta", "1b", 0.6249, 0.5, 0.7498], ["Nb", "1a", 0.75, 0, 0.4999], ["Nb", "1b", 0.1249, 0.5, 0.7499], ["Nb", "1b", 0.3751, 0.5, 0.25], ["Nb", "1b", 0.8748, 0.5, 0.2499], ["Co", "1a", 0.1877, 0, 0.8754], ["Co", "1a", 0.437, 0, 0.3752], ["Co", "1a", 0.6873, 0, 0.8749], ["Co", "1a", 0.9381, 0, 0.3751], ["Co", "1b", 0.062, 0.5, 0.1243], ["Co", "1b", 0.3129, 0.5, 0.6248], ["Co", "1b", 0.5622, 0.5, 0.1243], ["Co", "1b", 0.812, 0.5, 0.6252], ["Sn", "1a", 0.1248, 0, 0.2497], ["Sn", "1a", 0.3753, 0, 0.7499], ["Sn", "1a", 0.6248, 0, 0.2497], ["Sn", "1a", 0.8748, 0, 0.7503], ["Sn", "1b", 0.0004, 0.5, 0.5001], ["Sn", "1b", 0.2499, 0.5, 0.9999], ["Sn", "1b", 0.4997, 0.5, 0.5001], ["Sn", "1b", 0.7497, 0.5, 0.9995]], "relaxed_in": "r²SCAN", "starting_structure": "a calculated one from the Open Quantum Materials Database"}, "values": {"mean_charges_e": {"Ta": 1.19, "Nb": 1.13, "Co": -1.06, "Sn": -0.1}, "charges_of_unlike_sites_e": {"Co1": -1.06, "Co2": -1.04, "Co3": -1.11, "Co4": -1.04, "Co5": -1.06, "Co6": -1.08, "Co7": -1.06, "Co8": -1.04}, "mean_basin_volumes_Å3": {"Ta": 15.9, "Nb": 15.5, "Co": 15.5, "Sn": 20.8}}, "ground_state": {"method": "r²SCAN", "program": "our DFT code", "energy_above_hull_meV_per_atom": 0, "magnetic_order": "none"}, "run_times": {"this_property": ["Our DFT code, r²SCAN single point with Bader charges (24 atoms, 120 k-points): 97 s on 16 vCPUs (AMD EPYC)."]}}